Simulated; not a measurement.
{"subject": "Diffusion of the W vacancy along the coincidence interface of tetragonal WSi2(110) with Ta-terminated WC-type TaN(0001)", "series": ["Vacancies, alone or with a guest, diffusing along the coincidence interface of tetragonal WSi2(110) with Ta-terminated WC-type TaN(0001), in which the moving element changes", "Diffusion of the W vacancy along interfaces of WSi2 (C11b), in which the liner or cap changes"], "method": "Plane-wave PAW r²SCAN, at a cutoff of 510 eV, with no spin–orbit coupling, zero-point energy, tunnelling or entropy. The periodic cell has 135 sites and one defect, 9.0 Å from its images. Its size is fixed, as are the atoms at its second interface, 13.7 Å away through the WSi2 and 11.0 Å on the other side. The perfect crystal's cell has 81 sites, and meshes that are about as dense. The perfect crystal's lowest form was also relaxed in r²SCAN in a cell of 432 sites. That changes its lowest energy by -0.06 eV in r²SCAN, -0.06 eV in PBEsol and -0.07 eV in RPBE, and the segregation energies count from there. The perfect crystal's barriers are still the smaller cell's. A learned potential proposed the defect's forms and the hops between them, some of several atoms at once, from 4.5 Å into the WSi2, where heights are negative, to 1.0 Å beyond the interface. An optimiser of ours then relaxed on r²SCAN's forces the forms that might be lowest, and the forms and saddles of the lowest routes, aiming at 0.03 eV/Å, on 6 k-points and with a Gaussian smearing of 0.25 eV. Those runs had no spin. For some lesser hop it found only a path that stays under the route's top, and no saddle. Hops in which atoms pass from site to site in a ring round the cell, or that take an antisite about half its width from the rest of the defect, were left out. Each relaxed hop was traced from end to end, in steps that move no atom by more than about 1 Å, so a short one may have no points but its ends and its top. No frequencies were calculated. Each energy is a single point on 34 k-points, with a search for lower electronic states, extrapolated from a smearing of 0.15 eV. There the program solves a few k-points and interpolates to the rest, and the search's trials take a coarser mesh. The other methods are such single points on r²SCAN's deciding structures, on 34 k-points, scaled to their own volume of WSi2: PBEsol (480 eV, lengths × 0.9988) and RPBE (480 eV, lengths × 1.011). Lengths, charges and moments are r²SCAN's. A route is a chain of hops that carries the defect on without end, at least partly along the named direction, and its migration barrier is its highest point over that defect's lowest form. Either element could hop into the vacancy, making antisites near it (up to three in the search's starts), so the defect is any such group that lacks one W atom, and it travels whole. Routes that need a second vacancy are left out. The clean interface has the crystal's composition, and a strongly bound defect may mean that a real one doesn't. Each migration barrier counts from the lowest state in its own cell, so where the interface binds the mover it can have a higher one than the crystal and still carry more.", "known_errors": "In random cases without a gap, a second search, twice as hard and on another potential, changed the easiest direction's value by 0.03 eV on average (2% of the mean value), and by over 0.1 eV in 4 of 32, and the other direction's by 0.02 eV on average (1% of the mean value), and by over 0.1 eV in 3 of 32. In tests, mostly of metals' grain boundaries, a new search in a cell of about twice the area changed the easiest direction's value by 0.15 eV on average (8% of the mean value), and by over 0.1 eV in 7 of 12, and the other direction's by 0.13 eV on average (6% of the mean value), and by over 0.1 eV in 3 of 11. One ordered boundary or interface at 0 K isn't a real one, which is more disordered and has many routes. In MoSi2 and WSi2 a defect's energy can converge slowly with the cell's size. So a weak binding's sign may differ at a lower coverage. ", "lab_check": "This sort missed its lab check, of activation energies along wires' interfaces. Differences between liners or caps were off by 0.39 eV, or 128% of their measured size. Real liners and caps are often amorphous, and ours are crystals.", "clean_interface": {"method": "r²SCAN", "surface_cells_of_wire_and_partner": [4, 9], "angle_between_their_shortest_lattice_vectors_deg": 0.2, "wire_strain_percent": 0, "partner_principal_strains_percent": [3.1, 2.3], "wire_thickness_A": 13.7, "partner_thickness_A": 11.0, "wire_atoms_in_a_full_layer": 12, "wire_atoms_added_at_the_interface": 0, "wires_outer_layers": [{"atoms": 12, "spacing_from_the_partners_first_layer_A": 2.37}], "pairs_across_the_interface": {"Si-N": {"shortest_A": 3.71}, "Si-Ta": {"shortest_A": 2.53, "within_3.37_A": {"pairs_per_nm2": 26.8, "mean_A": 2.85}}, "W-N": {"shortest_A": 3.86}, "W-Ta": {"shortest_A": 2.58, "within_3.98_A": {"pairs_per_nm2": 24.0, "mean_A": 3.27}}}, "work_of_separation_J_m2": 4.76, "work_of_parting_one_layer_within_the_wire_J_m2": 4.04, "found_by": "learned potentials' searches over translations and the number of the wire's formula units, with the lowest forms relaxed in r²SCAN. The orientation and termination were chosen, and the interface was kept sharp."}, "doubts": ["Some of these results are doubtful; see the notes after them."], "in_the_perfect_crystal": [{"defect": "the W vacancy", "searched": {"PET-MAD": {"starts": 283, "forms": 233, "paths": 196}, "r²SCAN": {"forms": 7, "paths": 3, "further_tops_looked_at": 10}}, "forms": [{"form": "A", "emptiest_W_site_before_it_was_emptied": {"neighbours_A": {"Si": [2.61, 2.61, 2.61, 2.61, 2.61, 2.61, 2.61, 2.61, 2.61, 2.61], "W": [3.21, 3.21, 3.21, 3.21]}, "next_atom_beyond_those_A": 4.14, "Voronoi_volume_A3": 13.4}, "nearest_atom_to_that_site_now_A": 2.55, "over_the_lowest_form_eV": {"r²SCAN": 0.0}}, {"form": "B", "antisites": ["Si on W, 2.6 Å from the empty site"], "element_of_the_empty_site": "Si", "emptiest_Si_site_before_it_was_emptied": {"neighbours_A": {"Si": [2.58, 2.63, 2.63, 2.63, 2.63, 3.21, 3.21, 3.21, 3.21], "W": [2.61, 2.61, 2.61, 2.61, 2.61]}, "next_atom_beyond_those_A": 4.12, "Voronoi_volume_A3": 13.4}, "nearest_atom_to_that_site_now_A": 2.41, "over_the_lowest_form_eV": {"r²SCAN": 2.92}}, {"form": "C", "antisites": ["Si on W, 5.2 Å from the empty site"], "element_of_the_empty_site": "Si", "emptiest_Si_site_before_it_was_emptied": {"neighbours_A": {"Si": [2.58, 2.63, 2.63, 2.63, 2.63, 3.21, 3.21, 3.21, 3.21], "W": [2.61, 2.61, 2.61, 2.61, 2.61]}, "next_atom_beyond_those_A": 4.12, "Voronoi_volume_A3": 13.4}, "nearest_atom_to_that_site_now_A": 2.02, "over_the_lowest_form_eV": {"r²SCAN": 3.1}}, {"form": "D", "antisites": ["Si on W, 4.1 Å from the empty site"], "element_of_the_empty_site": "Si", "emptiest_Si_site_before_it_was_emptied": {"neighbours_A": {"Si": [2.58, 2.63, 2.63, 2.63, 2.63, 3.21, 3.21, 3.21, 3.21], "W": [2.61, 2.61, 2.61, 2.61, 2.61]}, "next_atom_beyond_those_A": 4.12, "Voronoi_volume_A3": 13.4}, "nearest_atom_to_that_site_now_A": 2.42, "over_the_lowest_form_eV": {"r²SCAN": 3.26}}, {"form": "E", "antisites": ["Si on W, 5.2 Å from the empty site"], "element_of_the_empty_site": "Si", "emptiest_Si_site_before_it_was_emptied": {"neighbours_A": {"Si": [2.58, 2.63, 2.63, 2.63, 2.63, 3.21, 3.21, 3.21, 3.21], "W": [2.61, 2.61, 2.61, 2.61, 2.61]}, "next_atom_beyond_those_A": 4.12, "Voronoi_volume_A3": 13.4}, "nearest_atom_to_that_site_now_A": 2.45, "over_the_lowest_form_eV": {"r²SCAN": 3.31}}, {"form": "F", "antisites": ["Si on W, 5.2 Å from the empty site"], "element_of_the_empty_site": "Si", "emptiest_Si_site_before_it_was_emptied": {"neighbours_A": {"Si": [2.58, 2.63, 2.63, 2.63, 2.63, 3.21, 3.21, 3.21, 3.21], "W": [2.61, 2.61, 2.61, 2.61, 2.61]}, "next_atom_beyond_those_A": 4.12, "Voronoi_volume_A3": 13.4}, "nearest_atom_to_that_site_now_A": 2.3, "over_the_lowest_form_eV": {"r²SCAN": 3.58}}, {"form": "G", "antisites": ["Si on W, 3.2 Å from the empty site"], "atoms_between_sites": ["W"], "element_of_the_empty_site": "W", "emptiest_W_site_before_it_was_emptied": {"neighbours_A": {"Si": [2.61, 2.61, 2.61, 2.61, 2.61, 2.61, 2.61, 2.61, 2.61, 2.61], "W": [3.21, 3.21, 3.21, 3.21]}, "next_atom_beyond_those_A": 4.14, "Voronoi_volume_A3": 13.4}, "nearest_atom_to_that_site_now_A": 2.01, "over_the_lowest_form_eV": {"r²SCAN": 5.17}}], "main_hops": [{"hop": 1, "between_forms": ["G", "G"], "atoms_that_move_A": [["Si", 2.16], ["Si", 2.16]], "Si_at_the_top": {"neighbours_A": {"Si": [2.35, 2.41, 2.47, 2.56, 2.82, 2.95], "W": [2.42, 2.58]}, "next_atom_beyond_those_A": 3.17, "Voronoi_volume_A3": 14.8, "Bader_charge_e": 0.04}, "top_over_its_two_ends_eV": {"r²SCAN": [0.4, 0.4]}, "top_over_the_lowest_form_eV": {"r²SCAN": 5.58}}, {"hop": 2, "between_forms": ["G", "C"], "atoms_that_move_A": [["W", 1.97], ["Si", 1.88], ["Si", 1.15]], "W_at_the_top": {"neighbours_A": {"Si": [2.36, 2.44, 2.5, 2.55, 2.59]}, "next_atom_beyond_those_A": 2.88, "Voronoi_volume_A3": 16.5, "Bader_charge_e": 0.18}, "top_over_its_two_ends_eV": {"r²SCAN": [1.23, 3.3]}, "top_over_the_lowest_form_eV": {"r²SCAN": 6.4}}], "lowest_route_in_any_direction": {"hops_in_a_repeat": 5, "repeat_A": 3.21, "highest_hop": 2, "migration_barrier_eV": {"r²SCAN": 6.4, "PBEsol": 6.02, "RPBE": 5.74}}}], "at_the_interface": [{"defect": "the W vacancy", "searched": {"PET-MAD": {"starts": 796, "forms": 316, "paths": 1234}, "r²SCAN": {"forms": 33, "paths": 18, "further_tops_looked_at": 30}}, "forms": [{"form": "A", "antisites": ["Si on W, 5.1 Å from the empty site"], "atoms_between_sites": ["Si"], "element_of_the_empty_site": "Si", "emptiest_Si_site_before_it_was_emptied": {"height_A": -1.42, "neighbours_A": {"W": [2.46, 2.59, 2.61, 2.68], "Si": [2.46, 2.53, 2.58, 2.67, 3.05, 3.06], "Ta": [2.53]}, "next_atom_beyond_those_A": 3.83, "Voronoi_volume_A3": 13.3}, "nearest_atom_to_that_site_now_A": 1.81, "over_the_lowest_form_eV": {"r²SCAN": 0.0}}, {"form": "B", "antisites": ["Si on W, 5.2 Å from the empty site"], "atoms_between_sites": ["Si"], "element_of_the_empty_site": "Si", "emptiest_Si_site_before_it_was_emptied": {"height_A": -1.41, "neighbours_A": {"W": [2.47, 2.54, 2.59, 2.72], "Si": [2.47, 2.57, 2.59, 2.67, 3.03, 3.09], "Ta": [2.53]}, "next_atom_beyond_those_A": 3.78, "Voronoi_volume_A3": 13.4}, "nearest_atom_to_that_site_now_A": 1.95, "over_the_lowest_form_eV": {"r²SCAN": 0.11}}, {"form": "C", "emptiest_W_site_before_it_was_emptied": {"height_A": -1.22, "neighbours_A": {"Si": [2.54, 2.57, 2.58, 2.61, 2.62, 2.69, 2.7, 2.71], "Ta": [2.58]}, "next_atom_beyond_those_A": 3.13, "Voronoi_volume_A3": 14.4}, "nearest_atom_to_that_site_now_A": 2.26, "over_the_lowest_form_eV": {"r²SCAN": 0.24}}, {"form": "D", "emptiest_W_site_before_it_was_emptied": {"height_A": -1.22, "neighbours_A": {"Si": [2.54, 2.57, 2.58, 2.61, 2.62, 2.69, 2.7, 2.71], "Ta": [2.58]}, "next_atom_beyond_those_A": 3.13, "Voronoi_volume_A3": 14.4}, "nearest_atom_to_that_site_now_A": 2.26, "over_the_lowest_form_eV": {"r²SCAN": 0.24}}, {"form": "E", "antisites": ["Si on W, 5.1 Å from the empty site"], "element_of_the_empty_site": "Si", "emptiest_Si_site_before_it_was_emptied": {"height_A": -3.52, "neighbours_A": {"Si": [2.46, 2.55, 2.6, 2.63, 2.64], "W": [2.57, 2.59, 2.61, 2.63, 2.65]}, "next_atom_beyond_those_A": 3.17, "Voronoi_volume_A3": 13.1}, "nearest_atom_to_that_site_now_A": 1.99, "over_the_lowest_form_eV": {"r²SCAN": 1.15}}, {"form": "F", "antisites": ["Si on W, 5.2 Å from the empty site"], "element_of_the_empty_site": "Si", "emptiest_Si_site_before_it_was_emptied": {"height_A": -3.52, "neighbours_A": {"Si": [2.47, 2.55, 2.6, 2.62, 2.64], "W": [2.58, 2.6, 2.6, 2.61, 2.63]}, "next_atom_beyond_those_A": 3.17, "Voronoi_volume_A3": 13.1}, "nearest_atom_to_that_site_now_A": 2.14, "over_the_lowest_form_eV": {"r²SCAN": 1.18}}, {"form": "G", "atoms_between_sites": ["Si"], "element_of_the_empty_site": "Si", "emptiest_Si_site_before_it_was_emptied": {"height_A": -3.42, "neighbours_A": {"W": [2.58, 2.6, 2.61, 2.61, 2.65], "Si": [2.59, 2.62, 2.62, 2.68, 2.69, 3.24, 3.24, 3.24, 3.31]}, "next_atom_beyond_those_A": 4.1, "Voronoi_volume_A3": 13.6}, "nearest_atom_to_that_site_now_A": 1.86, "over_the_lowest_form_eV": {"r²SCAN": 1.29}}, {"form": "H", "emptiest_W_site_before_it_was_emptied": {"height_A": -1.21, "neighbours_A": {"Si": [2.59, 2.59, 2.59, 2.6, 2.6, 2.6, 2.64, 2.68], "Ta": [2.74, 2.98], "W": [3.2, 3.23]}, "next_atom_beyond_those_A": 3.43, "Voronoi_volume_A3": 14.3}, "nearest_atom_to_that_site_now_A": 2.27, "over_the_lowest_form_eV": {"r²SCAN": 1.45}}, {"form": "I", "emptiest_W_site_before_it_was_emptied": {"height_A": -1.23, "neighbours_A": {"Si": [2.54, 2.55, 2.55, 2.59, 2.6, 2.61, 2.63, 2.65], "Ta": [2.77, 3.01], "W": [3.18]}, "next_atom_beyond_those_A": 3.19, "Voronoi_volume_A3": 14.2}, "nearest_atom_to_that_site_now_A": 2.32, "over_the_lowest_form_eV": {"r²SCAN": 2.1}}, {"form": "J", "antisites": ["Si on W, 2.6 Å from the empty site"], "atoms_between_sites": ["Si"], "element_of_the_empty_site": "Si", "emptiest_Si_site_before_it_was_emptied": {"height_A": -1.42, "neighbours_A": {"W": [2.46, 2.59, 2.61, 2.68], "Si": [2.46, 2.53, 2.58, 2.67, 3.05, 3.06], "Ta": [2.53]}, "next_atom_beyond_those_A": 3.83, "Voronoi_volume_A3": 13.3}, "nearest_atom_to_that_site_now_A": 1.68, "host_atoms_well_off_their_sites": 1, "over_the_lowest_form_eV": {"r²SCAN": 2.34}}, {"form": "K", "antisites": ["Si on W, 4.4 Å from the empty site", "W on Si, 2.6 Å from the empty site"], "element_of_the_empty_site": "W", "emptiest_W_site_before_it_was_emptied": {"height_A": -1.23, "neighbours_A": {"Si": [2.54, 2.55, 2.55, 2.59, 2.6, 2.61, 2.63, 2.65], "Ta": [2.77, 3.01], "W": [3.18]}, "next_atom_beyond_those_A": 3.19, "Voronoi_volume_A3": 14.2}, "nearest_atom_to_that_site_now_A": 2.06, "over_the_lowest_form_eV": {"r²SCAN": 2.82}}, {"form": "L", "antisites": ["Si on W, 4.4 Å from the empty site", "W on Si, 2.6 Å from the empty site"], "element_of_the_empty_site": "W", "emptiest_W_site_before_it_was_emptied": {"height_A": -1.23, "neighbours_A": {"Si": [2.54, 2.55, 2.55, 2.59, 2.6, 2.61, 2.63, 2.65], "Ta": [2.77, 3.01], "W": [3.18]}, "next_atom_beyond_those_A": 3.19, "Voronoi_volume_A3": 14.2}, "nearest_atom_to_that_site_now_A": 2.28, "over_the_lowest_form_eV": {"r²SCAN": 2.9}}, {"form": "M", "antisites": ["Si on W, 4.4 Å from the empty site", "W on Si, 2.6 Å from the empty site"], "atoms_between_sites": ["Si"], "element_of_the_empty_site": "W", "emptiest_W_site_before_it_was_emptied": {"height_A": -1.22, "neighbours_A": {"Si": [2.54, 2.57, 2.58, 2.61, 2.62, 2.69, 2.7, 2.71], "Ta": [2.58]}, "next_atom_beyond_those_A": 3.13, "Voronoi_volume_A3": 14.4}, "nearest_atom_to_that_site_now_A": 1.92, "over_the_lowest_form_eV": {"r²SCAN": 3.1}}, {"form": "N", "antisites": ["Si on W, 2.5 Å from the empty site", "Si on W, 5.2 Å from the empty site", "W on Si, 4.4 Å from the empty site"], "element_of_the_empty_site": "Si", "emptiest_Si_site_before_it_was_emptied": {"height_A": -1.41, "neighbours_A": {"W": [2.47, 2.54, 2.59, 2.72], "Si": [2.47, 2.57, 2.59, 2.67, 3.03, 3.09], "Ta": [2.53]}, "next_atom_beyond_those_A": 3.78, "Voronoi_volume_A3": 13.4}, "nearest_atom_to_that_site_now_A": 2.09, "over_the_lowest_form_eV": {"r²SCAN": 3.52}}, {"form": "O", "antisites": ["Si on W, 2.7 Å from the empty site", "Si on W, 2.7 Å from the empty site", "W on Si, 2.5 Å from the empty site"], "element_of_the_empty_site": "Si", "emptiest_Si_site_before_it_was_emptied": {"height_A": -0.97, "neighbours_A": {"Si": [2.51, 2.53, 2.67, 2.8], "W": [2.64, 2.65, 2.7, 2.8], "Ta": [2.69, 2.76]}, "next_atom_beyond_those_A": 3.09, "Voronoi_volume_A3": 14.4}, "nearest_atom_to_that_site_now_A": 2.29, "over_the_lowest_form_eV": {"r²SCAN": 3.85}}], "main_hops": [{"hop": 1, "between_forms": ["J", "M"], "atoms_that_move_A": [["W", 2.0], ["Si", 1.98]], "W_at_the_top": {"height_A": -1.32, "neighbours_A": {"Si": [2.39, 2.43, 2.44, 2.58], "W": [2.57]}, "next_atom_beyond_those_A": 2.87, "Voronoi_volume_A3": 15.1}, "top_over_its_two_ends_eV": {"r²SCAN": [1.68, 0.92]}, "top_over_the_lowest_form_eV": {"r²SCAN": 4.02}}, {"hop": 2, "between_forms": ["D", "K"], "atoms_that_move_A": [["Si", 2.99], ["W", 2.92]], "Si_at_the_top": {"height_A": -1.51, "neighbours_A": {"Si": [2.37, 2.46, 2.6, 2.78, 2.79], "W": [2.66, 2.68], "Ta": [2.67]}, "next_atom_beyond_those_A": 3.3, "Voronoi_volume_A3": 15.3, "Bader_charge_e": -0.45}, "top_over_its_two_ends_eV": {"r²SCAN": [3.83, 1.25]}, "top_over_the_lowest_form_eV": {"r²SCAN": 4.07}}, {"hop": 3, "between_forms": ["D", "L"], "atoms_that_move_A": [["Si", 2.95], ["W", 2.88]], "Si_at_the_top": {"height_A": -1.4, "neighbours_A": {"Si": [2.41, 2.56, 2.63, 2.73, 2.8], "W": [2.61, 2.64], "Ta": [2.64]}, "next_atom_beyond_those_A": 3.42, "Voronoi_volume_A3": 15.8, "Bader_charge_e": -0.4}, "top_over_its_two_ends_eV": {"r²SCAN": [3.83, 1.18]}, "top_over_the_lowest_form_eV": {"r²SCAN": 4.07}}, {"hop": 4, "between_forms": ["O", "N"], "atoms_that_move_A": [["Si", 2.22]], "Si_at_the_top": {"height_A": -1.35, "neighbours_A": {"Si": [2.41, 2.53, 2.59, 2.62, 2.78], "W": [2.45, 2.79], "Ta": [2.6]}, "next_atom_beyond_those_A": 3.42, "Voronoi_volume_A3": 15.9, "Bader_charge_e": -0.28}, "top_over_its_two_ends_eV": {"r²SCAN": [0.28, 0.6]}, "top_over_the_lowest_form_eV": {"r²SCAN": 4.12}}], "lowest_route_along_[-111]": {"hops_in_a_repeat": 7, "repeat_A": {"[-111]": 4.57, "the normal to [-111]": 7.85}, "highest_hop": 4, "migration_barrier_eV": {"r²SCAN": 4.12, "PBEsol": 3.84, "RPBE": 3.72}}, "lowest_route_along_the_normal_to_[-111]": {"hops_in_a_repeat": 7, "repeat_A": {"[-111]": 4.57, "the normal to [-111]": 7.85}, "highest_hop": 4, "migration_barrier_eV": {"r²SCAN": 4.12, "PBEsol": 3.84, "RPBE": 3.72}}}], "result": {"in the perfect crystal": {"migration_barrier_eV": {"r²SCAN": 6.4, "PBEsol": 6.02, "RPBE": 5.74}}, "along [-111]": {"migration_barrier_eV": {"r²SCAN": 4.12, "PBEsol": 3.84, "RPBE": 3.72}}, "along the normal to [-111]": {"migration_barrier_eV": {"r²SCAN": 4.12, "PBEsol": 3.84, "RPBE": 3.72}}, "segregation_energy_eV_negative_if_bound": {"r²SCAN": -2.03, "PBEsol": -1.75, "RPBE": -1.73}, "easiest_top_over_the_lowest_state_in_the_perfect_crystal_eV": {"r²SCAN": 2.1, "PBEsol": 2.09, "RPBE": 1.99}, "easiest_direction_less_the_perfect_crystal_eV": {"r²SCAN": -2.28, "PBEsol": -2.18, "RPBE": -2.02}, "agreement": "The methods agree on the sign. In r²SCAN, PBEsol and RPBE the migration barrier is lower along the interface. They span 0.26 eV, or 11% of the largest.", "with_the_segregation_energy_counted": {"about": "That difference plus the segregation energy is the change in the activation energy of the flux that this defect carries, while it's dilute and in equilibrium with the perfect crystal. A strongly bound one soon fills its sites, and then gains less. Another defect may carry more.", "easiest_direction_less_the_perfect_crystal_eV": {"r²SCAN": -4.3, "PBEsol": -3.93, "RPBE": -3.75}, "agreement": "The methods agree on the sign. In r²SCAN, PBEsol and RPBE that flux has a lower activation energy along the interface. They span 0.55 eV, or 13% of the largest."}, "log10_rates": {"about": "The common logarithm of (kT/h) exp(−E/kT), per second, with that migration barrier as E. The prefactor is assumed, and entropies and correlation are left out, so it may be off by a few powers of ten. It's for a defect that is already there.", "at_100_C": {"easiest direction": {"r²SCAN": -42.8, "PBEsol": -39.0, "RPBE": -37.4, "spread": 5.4}, "perfect crystal": {"r²SCAN": -73.5, "PBEsol": -68.4, "RPBE": -64.6, "spread": 8.9}}, "at_400_C": {"easiest direction": {"r²SCAN": -17.7, "PBEsol": -15.6, "RPBE": -14.7, "spread": 3.0}, "perfect crystal": {"r²SCAN": -34.8, "PBEsol": -31.9, "RPBE": -29.8, "spread": 5.0}}}}, "structures": {"of": "the W vacancy, at the interface, relaxed in r²SCAN", "cell_A": [[9.0291, 0.0, 0.0], [4.4596, 7.8509, 0.0], [-0.1231, 0.2119, 24.719]], "interface_at_z_A": 12.36, "symbols": "Si Si Si Si Si Si Si Si N N N N N N N N N Ta Ta Ta Ta Ta Ta Ta Ta Ta W W W W Si Si Si Si Si Si Si Si Si Si Si Si Si Si Si Si Si Si Si Si Si Si Si Si Si Si Si Si Si Si Si Si Si Si Si Si Si Si Si Si Ta Ta Ta Ta Ta Ta Ta Ta Ta N N N N N N N N N Ta Ta Ta Ta Ta Ta Ta Ta Ta N N N N N N N N N Ta Ta Ta Ta Ta Ta Ta Ta Ta W W W W W W W W W W W W W W W W W W W", "lowest_form_A": [[3.44, 1.45, 0.03], [10.17, 2.92, 24.44], [7.84, 1.64, 24.46], [5.56, 3.06, 24.4], [5.63, 5.58, 24.29], [12.51, 6.7, 0.02], [10.13, 5.7, 24.45], [7.74, 6.95, 24.43], [7.55, 7.92, 20.69], [5.98, 5.33, 20.61], [4.56, 2.67, 20.68], [4.52, 7.92, 20.72], [3.02, 5.29, 20.72], [1.55, 2.69, 20.7], [10.52, 7.92, 20.73], [9.03, 5.28, 20.68], [7.56, 2.7, 20.68], [9.04, 6.99, 22.15], [7.42, 4.5, 22.04], [6.11, 1.78, 22.13], [6.05, 7.07, 22.1], [4.52, 4.4, 22.07], [3.1, 1.82, 22.22], [12.05, 7.01, 22.23], [10.51, 4.35, 22.18], [9.1, 1.89, 22.15], [1.06, 0.37, 24.56], [5.57, 0.4, 24.54], [3.32, 4.34, 24.53], [7.97, 4.25, 24.55], [9.07, 7.33, 2.07], [2.33, 0.77, 2.13], [4.58, 7.34, 2.14], [6.85, 0.8, 2.07], [6.86, 3.41, 2.04], [4.59, 4.72, 2.06], [2.33, 3.42, 2.07], [9.1, 4.71, 2.07], [10.22, 5.34, 4.38], [7.94, 6.64, 4.36], [5.72, 5.34, 4.36], [12.45, 6.64, 4.38], [7.99, 1.42, 4.35], [5.72, 2.72, 4.38], [3.49, 1.42, 4.37], [10.22, 2.72, 4.35], [2.35, 3.36, 6.6], [9.08, 4.65, 6.67], [6.86, 3.35, 6.66], [4.57, 4.65, 6.65], [4.57, 7.28, 6.67], [6.83, 0.71, 6.63], [9.08, 7.28, 6.66], [2.34, 0.72, 6.67], [3.48, 1.33, 8.98], [10.29, 2.7, 8.82], [7.94, 1.33, 8.79], [5.72, 2.65, 8.95], [5.73, 5.29, 8.88], [12.45, 6.59, 8.96], [10.2, 5.3, 8.98], [7.96, 6.59, 9.01], [7.27, 8.18, 11.37], [9.2, 2.03, 10.76], [4.58, 7.22, 11.37], [6.15, 0.24, 11.45], [6.85, 3.29, 11.37], [4.58, 4.59, 10.94], [2.28, 3.23, 11.37], [9.04, 5.13, 11.37], [9.04, 7.13, 13.4], [7.59, 4.5, 13.58], [6.09, 1.88, 13.55], [6.05, 7.16, 13.58], [4.55, 4.52, 13.45], [3.04, 1.89, 13.57], [12.04, 7.17, 13.55], [10.54, 4.5, 13.56], [9.09, 1.9, 13.43], [7.54, 7.99, 14.99], [6.05, 5.38, 14.97], [4.56, 2.75, 14.97], [4.52, 8.0, 14.98], [3.03, 5.38, 14.97], [1.53, 2.74, 14.99], [10.54, 7.99, 14.98], [9.06, 5.37, 14.99], [7.58, 2.74, 14.98], [9.04, 7.1, 16.38], [7.55, 4.48, 16.4], [6.06, 1.86, 16.4], [6.03, 7.1, 16.4], [4.54, 4.48, 16.38], [3.06, 1.87, 16.41], [12.05, 7.1, 16.41], [10.56, 4.48, 16.41], [9.07, 1.86, 16.4], [7.53, 7.96, 17.84], [6.03, 5.34, 17.82], [4.55, 2.72, 17.83], [4.51, 7.96, 17.84], [3.03, 5.34, 17.84], [1.54, 2.72, 17.85], [10.53, 7.95, 17.84], [9.05, 5.34, 17.83], [7.56, 2.71, 17.83], [9.04, 7.06, 19.27], [7.54, 4.45, 19.24], [6.06, 1.83, 19.27], [6.02, 7.07, 19.26], [4.53, 4.45, 19.24], [3.06, 1.83, 19.29], [12.04, 7.07, 19.3], [10.55, 4.45, 19.28], [9.07, 1.83, 19.28], [6.84, 6.02, 2.08], [11.33, 6.02, 2.1], [4.61, 2.11, 2.1], [9.11, 2.09, 2.1], [7.97, 4.03, 4.37], [3.46, 4.04, 4.36], [5.73, 0.11, 4.36], [1.23, 0.1, 4.39], [9.11, 2.04, 6.64], [4.59, 2.04, 6.64], [11.34, 5.96, 6.65], [6.83, 5.97, 6.67], [1.18, 0.08, 8.96], [5.76, 0.06, 8.88], [3.43, 3.96, 8.88], [7.98, 3.92, 8.96], [6.72, 5.83, 11.18], [11.4, 5.81, 11.2], [4.56, 2.06, 11.19]], "top_of_the_easiest_route_A": [[3.44, 1.45, 0.03], [10.17, 2.92, 24.44], [7.84, 1.64, 24.46], [5.56, 3.06, 24.4], [5.63, 5.58, 24.29], [12.51, 6.7, 0.02], [10.13, 5.7, 24.45], [7.74, 6.95, 24.43], [7.55, 7.92, 20.69], [5.98, 5.33, 20.61], [4.56, 2.67, 20.68], [4.52, 7.92, 20.72], [3.02, 5.29, 20.72], [1.55, 2.69, 20.7], [10.52, 7.92, 20.73], [9.03, 5.28, 20.68], [7.56, 2.7, 20.68], [9.04, 6.99, 22.15], [7.42, 4.5, 22.04], [6.11, 1.78, 22.13], [6.05, 7.07, 22.1], [4.52, 4.4, 22.07], [3.1, 1.82, 22.22], [12.05, 7.01, 22.23], [10.51, 4.35, 22.18], [9.1, 1.89, 22.15], [1.06, 0.37, 24.56], [5.57, 0.4, 24.54], [3.32, 4.34, 24.53], [7.97, 4.25, 24.55], [9.08, 7.32, 2.06], [2.34, 0.76, 2.13], [4.59, 7.32, 2.13], [6.86, 0.78, 2.07], [6.87, 3.4, 2.03], [4.6, 4.7, 2.05], [2.34, 3.4, 2.07], [9.11, 4.7, 2.06], [10.24, 5.32, 4.37], [7.96, 6.61, 4.34], [5.73, 5.32, 4.34], [12.47, 6.62, 4.36], [8.02, 1.4, 4.34], [5.74, 2.7, 4.37], [3.5, 1.4, 4.36], [10.24, 2.7, 4.35], [2.38, 3.33, 6.64], [9.11, 4.61, 6.63], [6.88, 3.32, 6.63], [4.59, 4.62, 6.65], [4.59, 7.24, 6.63], [6.86, 0.69, 6.59], [9.1, 7.24, 6.62], [2.37, 0.7, 6.66], [3.51, 1.32, 8.96], [10.35, 2.63, 8.91], [7.94, 1.25, 8.81], [5.75, 2.64, 8.94], [5.78, 5.24, 8.9], [12.48, 6.56, 8.96], [10.25, 5.23, 8.92], [7.94, 6.5, 8.85], [9.01, 7.31, 10.95], [6.96, 6.24, 11.52], [4.36, 9.79, 10.8], [6.9, 0.6, 11.39], [6.52, 3.67, 11.3], [4.63, 5.41, 11.01], [2.74, 3.42, 11.44], [8.95, 4.72, 11.28], [9.03, 7.22, 13.48], [7.55, 4.56, 13.54], [6.11, 1.96, 13.54], [5.96, 7.18, 13.61], [4.47, 4.53, 13.45], [3.03, 1.91, 13.6], [12.03, 7.17, 13.58], [10.47, 4.54, 13.54], [9.06, 1.85, 13.47], [7.51, 8.01, 15.0], [6.01, 5.38, 14.98], [4.56, 2.76, 14.99], [4.49, 8.02, 15.03], [3.0, 5.38, 14.97], [1.52, 2.75, 14.98], [10.53, 8.01, 14.98], [9.05, 5.4, 14.99], [7.56, 2.78, 15.0], [9.03, 7.12, 16.4], [7.54, 4.5, 16.39], [6.06, 1.88, 16.41], [6.02, 7.11, 16.42], [4.53, 4.49, 16.38], [3.05, 1.88, 16.42], [12.03, 7.11, 16.42], [10.55, 4.49, 16.4], [9.06, 1.88, 16.4], [7.52, 7.97, 17.85], [6.02, 5.34, 17.82], [4.54, 2.73, 17.84], [4.5, 7.97, 17.85], [3.02, 5.35, 17.84], [1.53, 2.73, 17.85], [10.52, 7.96, 17.85], [9.04, 5.35, 17.83], [7.56, 2.73, 17.83], [9.03, 7.07, 19.27], [7.53, 4.46, 19.24], [6.06, 1.84, 19.27], [6.01, 7.08, 19.26], [4.52, 4.46, 19.24], [3.05, 1.83, 19.29], [12.04, 7.07, 19.3], [10.55, 4.46, 19.28], [9.06, 1.84, 19.28], [6.84, 6.01, 2.07], [11.34, 6.01, 2.1], [4.62, 2.1, 2.09], [9.12, 2.08, 2.09], [7.99, 4.0, 4.35], [3.47, 4.01, 4.35], [5.75, 0.09, 4.35], [1.24, 0.09, 4.37], [9.14, 2.01, 6.66], [4.63, 2.01, 6.63], [11.36, 5.94, 6.63], [6.85, 5.92, 6.6], [1.26, 0.01, 8.87], [5.75, -0.02, 8.87], [3.5, 3.95, 8.91], [8.04, 3.88, 8.93], [11.26, 5.88, 11.18], [4.7, 1.95, 11.15], [2.13, 0.86, 11.32]]}, "notes_on_the_results": {"doubts": ["For the W vacancy, at the interface: in this narrow cell it can travel through its periodic image, by a closed row of displaced atoms or by leaving a part of itself behind, which is no lone defect's route. Such forms, and the hops whose proposed paths do so, were set aside. "]}, "run_times": ["search for forms and paths on the learned potential PET-MAD, 2 runs (134 atoms): 1,708 to 9,230 s each on 16 vCPUs (AMD EPYC, Intel Xeon).", "r²SCAN relaxations of forms, paths and saddles in the DFT code, 111 runs (80 to 134 atoms): 179 to 8,884 s each on 8 vCPUs (AMD EPYC, AMD EPYC 9755, Intel Xeon).", "search for forms and paths on the learned potential PET-MAD, 34 runs (80 to 134 atoms): 4 to 2,461 s each on 8 vCPUs (AMD EPYC, Intel Xeon).", "r²SCAN relaxations of forms, paths and saddles in the DFT code (134 atoms): 6,278 s on 32 vCPUs (AMD EPYC 9755).", "r²SCAN single point, with a search for lower electronic states, in the DFT code, 21 runs (134 to 432 atoms): 41 to 60 s each on one H100.", "PBEsol stresses of the perfect crystal, for its lattice, in the DFT code (3 atoms): 22 s on 16 vCPUs (AMD EPYC).", "PBEsol single point, with a search for lower electronic states, in the DFT code, 5 runs (134 to 432 atoms): 25 to 44 s each on one H100.", "RPBE stresses of the perfect crystal, for its lattice, in the DFT code (3 atoms): 25 s on 16 vCPUs (AMD EPYC).", "RPBE single point, with a search for lower electronic states, in the DFT code, 5 runs (134 to 432 atoms): 23 to 35 s each on one H100.", "r²SCAN single point, with a search for lower electronic states, in the DFT code (135 atoms): 44 s on one H200.", "PBEsol single point, with a search for lower electronic states, in the DFT code (135 atoms): 30 s on one H200.", "RPBE single point, with a search for lower electronic states, in the DFT code (135 atoms): 28 s on one H200.", "r²SCAN single point, with a search for lower electronic states, in the DFT code, 12 runs (80 to 81 atoms): 191 to 501 s each on 8 vCPUs (AMD EPYC, Intel Xeon).", "PBEsol single point, with a search for lower electronic states, in the DFT code, 5 runs (80 to 81 atoms): 87 to 195 s each on 8 vCPUs (AMD EPYC, Intel Xeon).", "RPBE single point, with a search for lower electronic states, in the DFT code, 5 runs (80 to 81 atoms): 119 to 205 s each on 8 vCPUs (AMD EPYC, Intel Xeon).", "r²SCAN relaxation (80 atoms): 33 s on 8 vCPUs (AMD EPYC).", "r²SCAN relaxation (431 atoms): 22 s on one H100."]}